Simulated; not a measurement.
{"material": "amorphous SiO₂/largely crystalline HfO₂ with an oxide layer of Te", "family": "dipole layers between amorphous silica and largely crystalline hafnia", "design": {"dopant": "Te", "codopant": null, "share": 50}, "added_cations_1e14_per_cm2": {"Te": 7.26}, "method": "Learned potentials made this structure. NEP89 quenched the two films, and PET-MAD relaxed them, and then, with every mass set to 25 u, melted the middle of the stack at 5000 K, held it at 3200 K for 4.5 ps, cooled it to 1400 K in 9 ps and then to 100 K, and relaxed it. r²SCAN at 500 eV (PAW, Γ point, dipole correction) then relaxed it for up to 12 steps, towards 0.12 eV/Å. Atoms tagged 0 stayed where the potentials put them, and those tagged 2 moved as one body. The undoped stacks' and crystalline oxides' values were calculated beforehand in the DFT code, with the same PAW files. A threshold shift is the vacuum step of a blank, which is the same stack with a layer of HfO₂, less this stack's.", "check_against_measurements": "This method missed its check: for six elements, differences between mean shifts were 0.32 V off, where 0.25 was allowed and predicting no change gives 0.44. That supports a large change's direction, and not its size. The other quantities are unchecked. No measured shift was compared for Te.", "limits": "There is no silicon channel, gate metal or fixed charge, and the layer was put at the interface by hand. The potentials have no explicit long-range electrostatics. PET-MAD's energies favour large dipoles more than r²SCAN's do, so it probably exaggerates differences between layers. The slab's free faces can set its gap. The melt's height is fixed by an assumed volume for each oxide, which the added thickness mostly repeats.", "note": "This is one small glass. Its step scatters from glass to glass by 0.6 to 1.2 V, depending on the layer, so only the mean of many is a prediction. A state's shares are as the DFT code divides it among the atoms, and another division would give other shares.", "zero_of_the_shifts": "The blank only adds HfO₂ to HfO₂, which should shift nothing, yet its vacuum step lies 0.26 ± 0.05 V from that of the stack with no layer, for an unknown cause. So the zero of these shifts is unsure by about that much, and those from the blank were mostly more negative than the measured ones.", "threshold_shift_of_all_cells_V": {"mean": -0.907, "standard_error": 0.072, "cells": 128, "mean_from_the_stack_with_no_layer": -0.642}, "r2SCAN": {"vacuum_step_hafnia_less_silica_eV": 0.274, "slab_gap_eV": 2.418, "highest_filled_state_shares": {"O": 0.95, "Si": 0.0, "Hf": 0.05, "Te": 0.0}, "lowest_empty_state_shares": {"O": 0.46, "Si": 0.03, "Hf": 0.0, "Te": 0.51}, "threshold_shift_V": -2.273, "largest_force_left_eV_per_angstrom": 0.117, "dopants": {"Te": {"effective_coordination_number": 3.04, "oxygen_bond_angstrom": 1.901, "share_of_its_oxygens_on_Si": 0.29, "share_of_its_oxygens_on_Hf": 0.33}}, "Si_O_Si_bridges": 45, "oxygens_on_one_Si": 6, "O_O_bonds": 0}, "HSE06_on_that_structure": {"vacuum_step_hafnia_less_silica_eV": 0.294, "slab_gap_eV": 3.422}, "structure_from_the_learned_potentials": {"cell_angstrom": [10.5, 10.5, 30.0], "elements": "O O O O Si O O Si O O O Si O O Si O O Si O O O O O O O O O O Si O Si O Si O O Si O Si O O O O Si O Si O O Si O O Si Si Si O O Si O O O O O Si Si O Si Si O Si Si Si O O O O O O O O O O O Hf Hf O Hf Hf O O O O O O O O O O O O O Hf O Hf O Hf O O O Hf O O O O Hf O O O O O Hf O Hf O Hf Hf Hf Hf Hf Hf Hf Hf O O O Hf Hf O O Hf O O O Hf O Hf O O O Te Te O O O O O O O O Te Te Te Te O Te Te O O O O", "tags": "101111010100111100110011010010011000100010010101010101110000000101001001112111112221212111222121222222121211122211112212112111112122122222221112111111111111111111111111", "positions_angstrom": [[1.12, 1.822, 9.921], [8.316, 8.392, 5.389], [4.429, 4.939, 9.295], [2.806, 1.566, 12.048], [1.731, 2.499, 11.246], [9.01, 4.868, 12.206], [6.318, 6.711, 5.21], [4.194, 3.664, 10.202], [1.421, 1.264, 5.464], [6.709, 1.024, 9.982], [6.534, 1.057, 5.889], [5.37, 5.598, 5.902], [4.356, 0.03, 10.574], [3.334, 7.239, 9.387], [8.67, 9.077, 11.407], [0.381, 2.975, 12.036], [9.181, 1.003, 5.53], [1.27, 0.757, 8.761], [7.783, 10.251, 12.072], [8.21, 2.335, 11.83], [0.269, 9.429, 5.665], [5.67, 9.144, 5.697], [8.589, 7.614, 12.145], [4.289, 6.493, 12.051], [2.613, 5.385, 7.505], [6.754, 5.959, 11.339], [7.86, 4.992, 8.067], [8.038, 2.604, 7.247], [5.474, 5.39, 12.132], [3.978, 0.631, 5.665], [2.709, 4.539, 6.121], [8.981, 6.193, 9.958], [4.204, 0.686, 12.074], [3.137, 3.019, 6.418], [5.168, 0.045, 7.962], [8.206, 8.943, 8.289], [1.373, 9.812, 9.454], [0.126, 0.5, 6.048], [1.202, 4.577, 5.529], [2.591, 0.856, 7.834], [2.63, 3.739, 10.699], [9.595, 8.329, 7.711], [6.825, 8.054, 5.972], [4.017, 10.094, 13.242], [2.78, 1.459, 6.333], [4.539, 2.318, 9.39], [8.992, 4.563, 5.727], [8.342, 6.161, 11.432], [10.44, 6.802, 5.736], [5.1, 3.927, 11.512], [10.389, 5.257, 6.21], [0.988, 8.852, 10.661], [3.793, 6.082, 8.346], [10.239, 9.519, 11.462], [9.451, 3.662, 9.891], [7.112, 1.151, 11.56], [3.939, 5.173, 5.233], [8.042, 10.459, 7.724], [7.034, 8.044, 7.601], [0.086, 0.824, 7.66], [4.993, 6.322, 7.303], [9.786, 8.22, 6.095], [7.77, 4.099, 6.717], [8.158, 8.915, 9.885], [9.235, 4.966, 8.936], [5.19, 0.814, 9.397], [6.305, 4.276, 6.058], [5.329, 0.082, 6.34], [9.385, 3.426, 11.502], [7.97, 1.132, 6.612], [10.423, 5.112, 7.844], [0.774, 7.323, 10.205], [2.514, 3.663, 17.486], [9.844, 3.525, 21.089], [5.705, 7.074, 24.735], [9.828, 7.04, 21.111], [4.577, 3.473, 21.118], [7.066, 3.63, 20.925], [3.874, 7.238, 17.269], [9.824, 5.306, 19.156], [8.468, 1.822, 22.973], [1.748, 8.819, 24.362], [4.334, 0.07, 23.262], [8.999, 9.212, 14.96], [9.582, 3.572, 23.262], [5.899, 5.32, 20.622], [5.746, 5.317, 22.779], [4.608, 0.089, 21.187], [5.105, 4.997, 16.258], [7.283, 5.315, 19.063], [8.147, 7.068, 24.788], [2.895, 0.07, 24.786], [3.219, 5.32, 22.974], [5.914, 5.115, 13.679], [0.454, 7.072, 24.734], [1.867, 3.724, 20.547], [5.705, 3.57, 24.737], [0.498, 8.818, 22.777], [2.896, 3.57, 24.79], [1.747, 5.32, 24.362], [8.147, 0.069, 24.786], [7.0, 8.819, 24.363], [2.229, 1.641, 19.19], [1.748, 1.818, 24.362], [1.902, 7.022, 20.809], [0.496, 5.32, 22.775], [1.879, 0.045, 21.065], [0.763, 8.797, 20.641], [4.589, 7.099, 21.079], [3.218, 1.821, 22.973], [8.47, 8.819, 22.973], [8.467, 5.321, 22.972], [8.534, 7.062, 19.368], [9.862, 0.19, 21.015], [4.645, 8.907, 19.202], [9.859, 8.771, 19.238], [8.146, 3.571, 24.789], [5.746, 1.812, 22.78], [3.403, 7.209, 19.317], [0.495, 1.811, 22.778], [3.472, 3.35, 19.332], [7.11, 7.028, 20.875], [6.998, 1.818, 24.364], [6.013, 8.778, 20.674], [3.347, 0.024, 19.638], [0.672, 5.394, 20.643], [0.798, 1.826, 20.661], [8.483, 3.672, 19.418], [4.333, 3.571, 23.266], [6.077, 1.802, 20.689], [2.896, 7.07, 24.787], [5.746, 8.818, 22.779], [5.391, 8.655, 15.264], [9.584, 0.071, 23.26], [6.999, 5.32, 24.364], [3.218, 8.82, 22.972], [0.455, 3.572, 24.732], [4.334, 7.072, 23.263], [5.706, 0.071, 24.735], [0.455, 0.07, 24.734], [1.738, 6.02, 18.57], [8.516, 10.416, 19.428], [4.158, 2.842, 14.527], [9.584, 7.071, 23.26], [8.578, 7.17, 17.239], [2.661, 8.538, 15.001], [2.162, 8.921, 19.125], [4.044, 6.577, 15.584], [9.821, 1.838, 17.048], [8.768, 0.356, 17.383], [0.906, 10.357, 16.099], [8.642, 3.302, 17.261], [2.312, 5.647, 15.565], [7.598, 1.8, 19.328], [4.739, 1.729, 19.116], [7.105, 10.496, 20.959], [10.158, 2.039, 18.949], [5.69, 3.662, 15.003], [8.708, 7.388, 15.435], [1.299, 4.993, 17.061], [2.51, 6.681, 11.083], [4.342, 5.261, 19.256], [0.603, 9.215, 14.724], [4.034, 9.873, 15.149], [0.175, 7.353, 15.376], [5.688, 1.383, 12.351], [7.359, 8.794, 19.103], [2.3, 8.52, 11.674]]}, "structure_after_r2SCAN": {"cell_angstrom": [10.5, 10.5, 30.0], "elements": "O O O O Si O O Si O O O Si O O Si O O Si O O O O O O O O O O Si O Si O Si O O Si O Si O O O O Si O Si O O Si O O Si Si Si O O Si O O O O O Si Si O Si Si O Si Si Si O O O O O O O O O O O Hf Hf O Hf Hf O O O O O O O O O O O O O Hf O Hf O Hf O O O Hf O O O O Hf O O O O O Hf O Hf O Hf Hf Hf Hf Hf Hf Hf Hf O O O Hf Hf O O Hf O O O Hf O Hf O O O Te Te O O O O O O O O Te Te Te Te O Te Te O O O O", "tags": "101111010100111100110011010010011000100010010101010101110000000101001001112111112221212111222121222222121211122211112212112111112122122222221112111111111111111111111111", "positions_angstrom": [[1.138, 1.824, 9.914], [8.316, 8.392, 5.389], [4.449, 4.927, 9.266], [2.843, 1.586, 12.02], [1.757, 2.504, 11.236], [9.077, 4.859, 12.21], [6.318, 6.711, 5.21], [4.203, 3.669, 10.196], [1.421, 1.264, 5.464], [6.726, 1.023, 9.965], [6.534, 1.057, 5.889], [5.37, 5.598, 5.902], [4.373, 0.028, 10.576], [3.326, 7.219, 9.394], [8.68, 9.074, 11.399], [0.401, 2.951, 12.03], [9.181, 1.003, 5.53], [1.27, 0.757, 8.761], [7.796, 10.251, 12.055], [8.232, 2.334, 11.803], [0.269, 9.429, 5.665], [5.67, 9.144, 5.697], [8.604, 7.616, 12.138], [4.283, 6.494, 12.017], [2.613, 5.385, 7.505], [6.768, 5.904, 11.521], [7.86, 4.992, 8.067], [8.038, 2.604, 7.247], [5.426, 5.357, 12.23], [3.978, 0.631, 5.665], [2.709, 4.539, 6.121], [8.926, 6.173, 9.97], [4.228, 0.683, 12.089], [3.137, 3.019, 6.418], [5.168, 0.045, 7.962], [8.206, 8.943, 8.289], [1.363, 9.804, 9.431], [0.126, 0.5, 6.048], [1.202, 4.577, 5.529], [2.591, 0.856, 7.834], [2.629, 3.752, 10.664], [9.595, 8.329, 7.711], [6.825, 8.054, 5.972], [4.014, 10.103, 13.246], [2.78, 1.459, 6.333], [4.548, 2.319, 9.385], [8.992, 4.563, 5.727], [8.349, 6.14, 11.476], [10.44, 6.802, 5.736], [5.082, 3.924, 11.521], [10.389, 5.257, 6.21], [0.985, 8.841, 10.64], [3.793, 6.082, 8.346], [10.244, 9.518, 11.439], [9.479, 3.666, 9.883], [7.13, 1.151, 11.546], [3.939, 5.173, 5.233], [8.042, 10.459, 7.724], [7.034, 8.044, 7.601], [0.086, 0.824, 7.66], [4.993, 6.322, 7.303], [9.786, 8.22, 6.095], [7.77, 4.099, 6.717], [8.162, 8.91, 9.878], [9.235, 4.966, 8.936], [5.198, 0.814, 9.406], [6.305, 4.276, 6.058], [5.329, 0.082, 6.34], [9.414, 3.419, 11.496], [7.97, 1.132, 6.612], [10.423, 5.112, 7.844], [0.765, 7.311, 10.192], [1.491, 3.935, 17.576], [9.118, 3.762, 21.028], [4.98, 7.31, 24.69], [9.111, 7.261, 21.048], [3.856, 3.702, 21.062], [6.36, 3.877, 20.869], [3.549, 7.335, 17.26], [9.2, 5.526, 19.053], [7.743, 2.059, 22.928], [1.023, 9.056, 24.316], [3.609, 0.307, 23.217], [8.78, 9.613, 14.976], [8.856, 3.809, 23.217], [5.195, 5.56, 20.573], [5.021, 5.553, 22.734], [3.903, 0.328, 21.129], [4.534, 4.843, 16.324], [6.618, 5.559, 19.014], [7.422, 7.305, 24.742], [2.17, 0.306, 24.741], [2.494, 5.557, 22.928], [5.679, 5.062, 13.807], [-0.271, 7.308, 24.688], [1.151, 3.968, 20.544], [4.98, 3.806, 24.692], [-0.228, 9.055, 22.731], [2.17, 3.806, 24.744], [1.022, 5.556, 24.316], [7.421, 0.306, 24.74], [6.275, 9.055, 24.317], [1.503, 1.886, 19.167], [1.023, 2.054, 24.316], [1.201, 7.231, 20.743], [-0.229, 5.557, 22.73], [1.178, 0.276, 21.024], [0.076, 9.024, 20.603], [3.882, 7.35, 21.009], [2.493, 2.058, 22.928], [7.745, 9.056, 22.927], [7.742, 5.557, 22.926], [7.842, 7.325, 19.326], [9.149, 0.426, 20.996], [3.963, 9.168, 19.124], [9.174, 9.036, 19.207], [7.421, 3.808, 24.744], [5.021, 2.048, 22.734], [2.732, 7.464, 19.249], [-0.23, 2.047, 22.732], [2.723, 3.599, 19.297], [6.401, 7.274, 20.815], [6.273, 2.055, 24.318], [5.313, 9.034, 20.622], [2.637, 0.272, 19.584], [-0.037, 5.631, 20.631], [0.098, 2.046, 20.65], [7.795, 3.906, 19.381], [3.608, 3.808, 23.22], [5.348, 2.056, 20.635], [2.17, 7.306, 24.742], [5.021, 9.054, 22.734], [5.307, 8.59, 15.178], [8.859, 0.307, 23.215], [6.273, 5.556, 24.318], [2.493, 9.056, 22.927], [-0.27, 3.808, 24.686], [3.608, 7.308, 23.217], [4.981, 0.308, 24.69], [-0.271, 0.307, 24.688], [1.064, 6.47, 18.368], [7.827, 10.693, 19.393], [4.218, 2.578, 14.575], [8.859, 7.307, 23.215], [8.017, 7.494, 17.165], [2.485, 8.703, 15.019], [1.481, 9.154, 19.098], [3.624, 6.51, 15.652], [9.225, 2.015, 17.046], [8.078, 0.591, 17.295], [0.691, 10.533, 16.289], [8.124, 3.528, 17.194], [1.856, 5.768, 15.58], [6.845, 2.066, 19.231], [4.008, 1.991, 19.068], [6.407, 10.759, 20.892], [9.41, 2.122, 18.954], [5.518, 3.651, 15.195], [8.284, 7.829, 15.406], [0.527, 5.389, 16.979], [2.508, 6.694, 11.098], [3.618, 5.478, 19.218], [0.402, 9.46, 14.877], [4.013, 9.862, 15.159], [-0.232, 7.656, 15.501], [5.713, 1.379, 12.328], [6.68, 9.044, 19.054], [2.305, 8.527, 11.64]]}, "run_times": ["melt and quench of 2 cells with the learned potential PET-MAD, 64 runs (168 atoms): 2,813 to 6,024 s each on 4 vCPUs (AMD EPYC, Intel Xeon).", "r²SCAN relaxation, 128 runs (168 atoms): 122 to 810 s each on 16 vCPUs (AMD EPYC, Intel Xeon).", "HSE06 single point, 4 runs (168 atoms): 427 to 714 s each on 16 vCPUs (AMD EPYC, Intel Xeon)."]}